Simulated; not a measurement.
{"formula": "Cu2Au2Zn3", "space_group": "R-3m", "property": "optical response and colour of a metal", "method": {"name": "r²SCAN", "program": "dft", "known_error": "In our tests on 21 metals, its reflectance near 633 nm missed the measured one by 4 percentage points in the median, but by 19 to 28 in copper, TiN and AuAl₂, and in an earlier test by 38 in VN."}, "notes": ["The spectrum is that of independent particles, without local fields or spin–orbit coupling. The free electrons' damping isn't calculated, but taken as 0.1 eV. The transitions between bands are smeared by 0.1 eV, and their lifetimes, which would smooth peaks and dips, are left out.", "A reflectance is a flat surface's at normal incidence, and the colour is that of its mirror reflection in daylight. They and ε are means over polarisations. The film is free-standing and has that mean ε, and the sunlight is AM1.5G. The sphere is far smaller than the wavelength, and a value for a range is a mean over photon energy. The dip is the lowest clear local minimum from 390 to 750 nm, and its place is only rough.", "r²SCAN puts the filled d bands of Cu and Au too high, so any transitions from them begin too low, in a true metal by some tenths of an eV.", "The lowest plasmon is taken as the first energy at which ε₁ rises through zero with an ε₂ under 2, or under 5 if that zero is sharp. The strongest peak of energy loss can lie far higher. Over 8 eV ε₁ often grazes zero, so the plasmon can be many eV wide, and another zero could have counted. Its energy hasn't been tested against measurement."], "values": {"unscreened_plasma_energy_of_free_electrons_eV": 8.92, "least_unscreened_plasma_energy_over_polarisations_eV": 8.65, "polarisation_of_plasmon_and_onset": "none, as they are those of the mean ε", "lowest_plasmon_eV": 12.42, "interband_onset_eV": null, "reflectance_percent": {"450 nm": 50, "550 nm": 72, "633 nm": 84, "650 nm": 86}, "permittivity_at_633_nm": {"ε1": -15, "ε2": 5.7}, "dip_in_reflectance": {"wavelength_nm": 460, "reflectance_percent": 50}, "interband_ε2": {"0.5 eV": 57, "0.75 eV": 25, "1 eV": 11, "1.25 eV": 5.9, "1.5 eV": 4.5, "2 eV": 4.8, "3 eV": 10, "5 eV": 4.8}, "plasmonic_quality_−ε1/ε2_at_633_nm": 2.6, "colour_CIELAB": {"L*": 88, "a*": 4, "b*": 19, "C*": 19}, "sunlight_absorbed_by_an_opaque_piece_percent": 18, "daylight_through_a_10_nm_film_percent": 45, "width_of_hyperbolic_range_eV": 0.0, "absorption_of_a_small_sphere_in_water_um2_per_um3": {"400 to 700 nm": 24, "700 to 1350 nm": 1.0}, "mean_interband_ε2_from_800_to_2500_nm": 16}, "structure": {"cell": {"a": 4.343, "c": 18.403}, "sites": [["Cu", "6c", 0, 0, 0.1411], ["Au", "6c", 0, 0, 0.4227], ["Zn", "3a", 0, 0, 0], ["Zn", "6c", 0, 0, 0.2773]], "relaxed_in": "r²SCAN", "starting_structure": "a calculated one from the Alexandria database"}, "ground_state": {"method": "r²SCAN", "program": "dft", "energy_above_hull_meV_per_atom": 71, "magnetic_order": "none"}, "notes_on_the_results": {"notes": ["The free electrons' plasma energy is 8.92 eV (9.1 across c and 8.6 along c). With the transitions between bands, the lowest plasmon lies at 12.42 eV, where the mean ε₁ rises through zero and ε₂, with the free electrons' part, is 1.7.", "Up to 8 eV, the mean ε₂ of the transitions between bands has a local peak of 10 at 3.1 eV. It is already over 1 at 0.3 eV, the lowest energy that is looked at, so no onset is given. A clear window, in which it stays under 1 just above the plasmon, is looked for only where the plasmon lies under 5 eV.", "At 633 nm, depending on the polarisation, it reflects 82% across c and 88% along c, a contrast of 7 points by the unrounded values.", "Between 0.5 and 5 eV, a small sphere of it in water absorbs with its most prominent peak at 2.45 eV, where its cross-section for each volume is 38 μm² per μm³ and ε is −3.9 + 4.6i for the polarisation that absorbs most. By 5 eV that cross-section has risen further, to 101. The sphere's plasmon needs ε₁ near −3.5 and a small ε₂."]}, "run_times": {"this_property": ["r²SCAN single point with independent-particle optics (7 atoms, 700 k-points, 175-point k-mesh for the optics, 90 bands, k·p interpolation between the k-points): 62 s on 4 vCPUs (AMD EPYC)."]}}